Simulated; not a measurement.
{"formula": "Ce4NpS10", "space_group": "I4/m", "property": "Mössbauer parameters", "of": {"nucleus": "237Np"}, "method": {"name": "r²SCAN", "program": "dft", "known_error": "In our tests its isomer shifts missed 6 measured ones by 6 mm/s on average, of a range of 92."}, "notes": ["The parameters are for atoms at rest. They are calculated with harder PAW data than usual. Velocities are for the γ ray of 59.54 keV. The coupling is eQVzz, for the ground level's tabulated quadrupole moment Q of +3886 mb (Stone, IAEA, INDC(NDS)-0833, 2021).", "The isomer shift is against NpAl₂, from the density at the nucleus by a straight line that is fitted to the measured shifts of 6 sites. So few sites, of which only one is in a metal, make the known error itself unsure. The one of Np(VI) was missed by 16 mm/s when it was left out of the fit. We haven't compared this nucleus's calculated couplings with measured ones.", "Spin–orbit coupling is left out, which can move the gradients at and beside Ce and Np. In our tests it moved some heavy elements' by next to nothing, and Bi's in Bi₂Se₃ by over half.", "The gradients are those of the magnetic state, whose order, uneven filling of the orbitals or slight distortion can give a site a gradient or an asymmetry that the structure's symmetry forbids.", "The remaining notes are on the crystal's structure and ground state.", "r²SCAN leaves the 4f electron of trivalent Ce at the Fermi level, which can make an insulator a metal. A partly filled 4f shell has several states in r²SCAN, and a calculation can end in one that is up to 0.1 eV per atom above the lowest.", "A partly filled 5f shell has several states in r²SCAN, and a calculation can end in one that is up to 0.1 eV per atom above the lowest, with another gap and another ranking of the magnetic orders.", "The ground state's moments on neptunium are the spins alone, without the orbital moments that spin–orbit coupling brings. The real moments on neptunium, and their order, may be quite different, or they may vanish.", "r²SCAN puts the filled 5f levels of neptunium too high and the empty ones too low, so the real gap may be much wider than r²SCAN's.", "With spin–orbit coupling a gap in r²SCAN is usually too narrow, so it needn't be nearer the real one than the gap without.", "r²SCAN can choose the wrong magnetic order, or give one to a crystal that really has none."], "caution": "The crystal's structure or ground state is in some doubt; see the notes after the results.", "values": {"sites": {"Np": {"isomer_shift_mm_per_s": 2, "quadrupole_coupling_mm_per_s": null}}}, "structure": {"cell": {"a": 10.35, "c": 6.546}, "sites": [["Ce", "8h", 0.2003, 0.4001, 0], ["Np", "2a", 0, 0, 0], ["S", "4d", 0, 0.5, 0.25], ["S", "16i", 0.0995, 0.1982, 0.2476]], "relaxed_in": "r²SCAN", "starting_structure": "a calculated one from the Alexandria database"}, "ground_state": {"method": "r²SCAN", "program": "dft", "energy_above_hull_meV_per_atom": 46, "magnetic_order": "antiferromagnetic"}, "notes_on_the_results": {"notes": ["At Np the calculation gives a quadrupole coupling eQVzz of +0.48 mm/s, from Vzz = +0.24 along c and η = 0.11, with Vzz in 10²¹ V/m².", "No quadrupole coupling is given as a value, since the f shell may be partly filled, and this calculation can't be relied on for which of its orbitals are filled.", "No hyperfine field is given, since at Np it usually comes mostly from the 5f electrons' orbital moment, which needs spin–orbit coupling.", "The remaining notes are on the crystal's structure and ground state.", "Its Ce comes out tetravalent, with no moment, which is doubtful in a compound without N, O, F or Cl: in our tests Ce was trivalent in all 30 such compounds that had a gap and a measured structure, though most of their formulas ask for that. So the real crystal, if it exists, may have moments on Ce, and then a narrower gap or none, whatever the method's usual error."]}, "run_times": {"this_property": ["r²SCAN single point with electric field gradients (30 atoms, 96 k-points, spin-polarised, 800 eV cutoff): 35 min on 16 vCPUs (AMD EPYC)."]}}